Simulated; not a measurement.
{"fragment": "MoOI3", "formula": "MoOI3", "face": "Mo₃Si(110)", "about": "Part of a network of reactions for the thermal atomic layer deposition of Mo3Si on itself. The slab was cut from the crystal at rev-vdW-DF2's lattice (a = 4.891 Å), and is 6.7 Å thick, with its lowest 44% of atoms held and Si outermost. In rev-vdW-DF2 it had the lowest surface energy of 15 endings of 5 low-index faces that aren't polar, each in its smallest cell, at chemical potentials midway between those of the film's equilibria with its two neighbouring solids. In rev-vdW-DF2's tests of this slab with Cl, CO and an adatom, a finer k-mesh than the energies' moved an energy of adsorption by up to 0.008 eV (0.5%), a wider cell (where the site was the same) by 0.005 eV (0.3%), and more held layers by 0.05 eV (3.1%), where the percentages are of those energies' mean size.", "method": "Plane-wave PAW DFT. rev-vdW-DF2 made the structures and vibrations, from starts that learned potentials proposed, and r²SCAN+rVV10, optB88-vdW and RPBE are single points on those structures. optB88-vdW is close kin to rev-vdW-DF2, so their agreement shows little, and RPBE has no dispersion, so it binds large fragments too weakly. A star marks what is adsorbed. Each fragment is alone in its cell on a clean face, where a film that grows is crowded and rough. Energies are electronic, with no zero-point energy unless they say so. The slab is Mo48Si24, with its lowest 32 atoms held, in a cell of 1.35 nm² by 22.5 Å, with a dipole correction. Its k-mesh is 2×2 shifted for structures and 3×3 shifted for energies, which are extrapolated from a Gaussian smearing of 0.2 eV. Each energy had a search for lower electronic states. rev-vdW-DF2's also tested for a magnet, and the other methods have spin only where it found one. Free molecules and solids were relaxed in rev-vdW-DF2 too, in cells and meshes of their own, and each method has one cutoff for them and the slab. Atoms count as bonded within 1.22 times the sum of their covalent radii plus 0.1 Å, and hollows of different stacking aren't told apart. Wavenumbers are with the slab held still, so by the reduced mass the stretch of a bond to one of its atoms is too low, by up to about half where that atom is much the lighter.", "search": "The learned potential PET-MAD relaxed 112 starts, which were made by docking it at random sites. It then tried 96 changes to the lowest. Another learned potential relaxed 144 more starts. DFT relaxed 5 of the proposed structures.", "known_errors": ["Against 9 binding energies of H, O and small molecules on Ru, Rh and Ir, derived from measurements, the mean absolute error was 0.33 eV (29% of the mean size) in rev-vdW-DF2, 0.49 (43%) in r²SCAN+rVV10, 0.33 (29%) in optB88-vdW and 0.29 (25%) in RPBE. In rev-vdW-DF2, all of them were too strong. RPBE's error is mostly that of NH₃ and two alkanes, which it binds too weakly or not at all. In rev-vdW-DF2, 7 differences between them of over 0.2 eV (0.61 on average) were 25% off, and 100% had the right sign. So rev-vdW-DF2 missed our pass mark (0.2 eV and 25%, with differences under 50% off and 85% right in sign). Trends between faces are barely tested. No measured case had a halogen, a precursor or a large ligand, or was on Mo or a compound.", "In all 26 whole reactions that were checked against tabulated enthalpies (of metal halides, carbonyls and RuO₄), all four methods put the way from the gaseous precursor to the film too far uphill, by a mean 1.6 to 1.9 eV a molecule (47% to 57% of the mean size). Their spread doesn't show this error, and how it's shared among the steps is unknown.", "A random 75 early fragments were searched again, about three times as hard and from another seed. In rev-vdW-DF2 that found a state over 0.1 eV lower (3% of a mean formation energy) in 6 of them, by at most 0.8 eV. The larger ones among them had had about 50 to 65 starts on PET-MAD, where later ones have 112."], "first_starts_that_became_something_else_on_PET-MAD": {"MoOI2* + I*": 29, "MoOI* + 2 I*": 7, "MoI2* + I* + O*": 1}, "adsorption_energy_eV": {"reaction": "MoOI3(g) → MoOI3*", "unpaired_electrons_in_the_gas": 1, "rev-vdW-DF2": -4.22, "r²SCAN+rVV10": -4.29, "optB88-vdW": -4.12, "RPBE": -1.94, "range": "2.35 eV, 65% of their mean size (0.17 eV without RPBE)", "signs": "agree"}, "formation_energy_eV": {"reaction": "Mo(solid) + 3 HI(g) + H2O(g) → MoOI3* + 2.5 H2(g)", "rev-vdW-DF2": -4.96, "r²SCAN+rVV10": -5.11, "optB88-vdW": -5.19, "RPBE": -2.9, "range": "2.29 eV, 50% of their mean size (0.23 eV without RPBE)", "signs": "agree"}, "desorption": {"about": "Whole, by detailed balance with an ideal gas, assuming that every collision sticks with no barrier, on 15 sites a nm². It may react sooner. The adsorbate's atoms vibrate harmonically on a rigid slab, with imaginary modes and those under 50 cm⁻¹ raised to that, which understates the entropy of what is loosely bound.", "°C": [200, 300, 400], "rev-vdW-DF2_zero_point_change_on_adsorbing_eV": 0.03, "free_energy_of_adsorption_at_10_Pa_eV": {"rev-vdW-DF2": [-2.64, -2.33, -2.01], "r²SCAN+rVV10": [-2.71, -2.39, -2.07], "optB88-vdW": [-2.53, -2.22, -1.9], "RPBE": [-0.36, -0.04, 0.27]}, "log10_rate_constant_per_s": {"rev-vdW-DF2": [-24.6, -16.9, -11.6], "r²SCAN+rVV10": [-25.3, -17.5, -12.0], "optB88-vdW": [-23.4, -16.0, -10.8], "RPBE": [-0.3, 3.1, 5.5], "range": [25.0, 20.6, 17.5], "range_without_RPBE": [1.9, 1.5, 1.2]}}, "in_rev-vdW-DF2": {"bonded": "Mo to 4 Mo and 2 Si; I to 1 Mo and 1 Si; I to 1 Mo (×2); O to 2 Mo and 1 Si", "bonds_to_the_slab_Å": {"Mo1–Si(s)": [2.46, 2.55], "Mo1–Mo(s)": [2.68, 2.79, 3.11, 3.42], "I2–Si(s)": [2.83], "I2–Mo(s)": [3.06], "I3–Mo(s)": [2.99], "I4–Mo(s)": [2.92], "O5–Si(s)": [1.73], "O5–Mo(s)": [2.16, 2.17]}, "own_bonds_Å": {"Mo1–I2": 3.21, "Mo1–I3": 2.83, "Mo1–I4": 2.77, "Mo1–O5": 2.12}, "bader_charge_e": -1.73, "bader_charges_e": {"Mo1": 0.67, "I2": -0.33, "I3": -0.35, "I4": -0.34, "O5": -1.38}, "work_function_eV": {"clean": 4.7, "with_it": 4.92}, "d_band_centre_of_the_bonded_atoms_when_clean_eV": -0.33, "largest_move_of_a_slab_atom_Å": 0.24, "wavenumbers_cm-1": "39 49 51 54 56 79 95 102 108 170 208 217 376 390 594", "poses_and_their_eV_above_it_on_the_structures_mesh": [["Mo to 4 Mo and 2 Si; I to 1 Mo and 1 Si; I to 1 Mo (×2); O to 2 Mo and 1 Si", 0.0], ["Mo to 3 Mo and 2 Si; I to 1 Mo; I to 1 Mo and 1 Si; O to 1 Mo and 1 Si", 0.11], ["Mo to 3 Mo and 2 Si; I to 1 Mo and 1 Si; I to 1 Mo; O to 1 Mo and 1 Si", 0.11], ["Mo to 3 Mo and 2 Si; I to 1 Mo (×2); I to 1 Mo and 1 Si; O to 1 Si", 0.29], ["Mo to 2 Mo and 2 Si; I to 1 Mo (×2); I to 1 Si; O to 1 Mo and 1 Si", 0.4]], "structure_Å": "Mo1 0.00 0.00 1.01; I2 2.94 0.08 2.31; I3 -1.10 -2.08 2.59; I4 -0.63 2.36 2.31; O5 1.06 -1.76 0.48; Mo(s) -0.39 0.48 -1.60; Mo(s) 1.63 -0.96 -1.46; Mo(s) 0.02 3.10 -0.44; Mo(s) -0.85 -2.26 -0.39; Si(s) 1.83 1.32 0.02; Si(s) -2.37 -0.20 0.10; Mo(s) 4.11 0.33 -0.51; Si(s) 1.68 -3.33 0.10"}, "run_times": ["a search for a fragment's poses with the learned potential PET-MAD (77 atoms): 484 s on 16 vCPUs (AMD EPYC).", "relaxations with a learned potential, and not DFT (77 atoms): 15 s on one shared H100.", "rev-vdW-DF2 relaxation of a slab, 6 runs (72 to 77 atoms): 31 to 233 s each on 16 vCPUs (AMD EPYC, Intel Xeon).", "rev-vdW-DF2 single point on a slab, with a search for lower electronic states, 3 runs (72 to 77 atoms): 19 to 259 s each on 16 vCPUs (AMD EPYC).", "r²SCAN+rVV10 single point on a slab, with a search for lower electronic states, 2 runs (72 to 77 atoms): 95 to 169 s each on 16 vCPUs (AMD EPYC).", "optB88-vdW single point on a slab, with a search for lower electronic states, 2 runs (72 to 77 atoms): 30 to 41 s each on 16 vCPUs (AMD EPYC).", "RPBE single point on a slab, with a search for lower electronic states, 2 runs (72 to 77 atoms): 39 to 94 s each on 16 vCPUs (AMD EPYC, Intel Xeon).", "rev-vdW-DF2 force constants of an adsorbate by finite differences in the DFT code (77 atoms): 387 s on 16 vCPUs (AMD EPYC)."]}